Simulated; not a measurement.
{"formula": "Y2Ir3CuAl4", "space_group": "P-4m2", "property": "orbital make-up of the electronic states", "method": {"name": "r²SCAN, with Löwdin's projections of the states", "program": "our DFT code", "known_error": "In our tests on 61 crystals, our DFT code and VASP agreed within 0.05 eV on a centre and 1 point on a share nine times in ten, but another choice of orbitals often changes a share by 10 to 60% of itself, and typically moves a centre by 0.1 eV, or by 0.3 for an early metal's d and 0.7 for a metal's p."}, "notes": ["Our DFT code projects the states on free atoms' orbitals, made orthogonal by Löwdin's method, and our own script averages over energy, so counts and shares are approximate.", "A shell's centre is the mean energy of the middle 80% of its filled states, over all its element's atoms, and its marks are the means around their 10% and 90% points. Its count includes its share of the bonds, so a formally empty shell has one too.", "Energies are from the Fermi level, and states are counted down to −12 eV, or −17 for Y 4d and Al 3p. A shell may have gaps between its marks, so its centre is a mean and needn't be a level. Weight in a distant band can pull a mark far out, and the centre too.", "Densities of states are of both spins, and are converged to about 5%, except beside narrow peaks and in dips. Those at the Fermi level are averaged over about 0.1 eV, so beside a steep edge they take in its tail.", "The rest of the states lies in shells that aren't named, such as most elements' outer s, or in no orbital, as between the atoms. Most metals' empty p shells aren't projected on, so their neighbours' counts and shares take in part of that weight.", "The d shell of Y is wide enough to take in part of the neighbours' states, so its weight in the filled states and at the Fermi level can be too high.", "These states are calculated without spin–orbit coupling, which would split Ir 5d."], "values": {"filled_shells": {"Y 4d": {"electrons_per_atom": 1.9, "centre_eV": -2.86, "lower_mark_eV": -6.2, "upper_mark_eV": -0.3}, "Ir 5d": {"electrons_per_atom": 8.3, "centre_eV": -2.95, "lower_mark_eV": -4.7, "upper_mark_eV": -1.5}, "Cu 3d": {"electrons_per_atom": 9.7, "centre_eV": -3.61, "lower_mark_eV": -4.5, "upper_mark_eV": -2.5}, "Al 3p": {"electrons_per_atom": 2.2, "centre_eV": -3.55, "lower_mark_eV": -6.8, "upper_mark_eV": -0.6}}, "states_at_the_fermi_level_per_eV_per_atom": 0.57, "mean_states_per_eV_per_atom_in_ranges_from_the_fermi_level": {"−1.5 to 0 eV": 0.4, "−0.3 to 0 eV": 0.52, "0 to 0.3 eV": 0.63, "0 to 1.5 eV": 0.53}, "shares_at_the_fermi_level_percent": {"Al 3p": 32, "Ir 5d": 27, "Y 4d": 24, "Cu 3d": 3, "the rest": 14}, "states_at_the_fermi_level_per_eV_per_atom_of_its_element": {"Y 4d": 0.7, "Ir 5d": 0.52, "Cu 3d": 0.17, "Al 3p": 0.45}}, "structure": {"cell": {"a": 4.075, "c": 10.619}, "sites": [["Y", "2g", 0, 0.5, 0.2498], ["Ir", "1a", 0, 0, 0], ["Ir", "2g", 0, 0.5, 0.6395], ["Cu", "1b", 0.5, 0.5, 0], ["Al", "1c", 0.5, 0.5, 0.5], ["Al", "1d", 0, 0, 0.5], ["Al", "2g", 0, 0.5, 0.8737]], "relaxed_in": "r²SCAN", "starting_structure": "a calculated one from the Alexandria database"}, "ground_state": {"method": "r²SCAN", "program": "our DFT code", "energy_above_hull_meV_per_atom": 70, "magnetic_order": "none"}, "notes_on_the_results": {"notes": ["Within 1.5 eV of the Fermi level the density of states, per eV and atom and averaged over about 0.1 eV, is highest (0.71) at +0.30 eV. Within 1.5 eV of the Fermi level it is lowest (0.25) at −1.30 eV."]}, "run_times": {"this_property": ["Our DFT code, r²SCAN single point with density of states (10 atoms, 324 k-points, 1,792-point k-mesh for the density of states): 33 s on 16 vCPUs (Intel Xeon)."]}}